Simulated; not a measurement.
{"formula": "CaAl2Si2O8", "space_group": "P2_1", "property": "Seebeck coefficient against doping and temperature", "of": {"carriers": "holes"}, "method": {"name": "Boltzmann equation at a constant relaxation time, on r²SCAN's bands with spin–orbit coupling", "program": "The DFT code and BoltzTraP2 26.3.1", "known_error": "In our only tests with gaps over 1 eV in r²SCAN, on three oxides and TiCoSb, whose gaps reach 2.2 eV, it fell short of all 14 measured coefficients, typically by a third. Our checks add no k-points between the lines that a note describes, so a value can occasionally be off by several times what they show, above all where many bands cross near an edge, as in a supercell."}, "notes": ["Each mass is that of one parabolic band with as many holes and the same conductivity or Seebeck coefficient.", "The values without an axis are for grains of all orientations side by side. In so low a symmetry the axes are the conductivity's principal ones, which are found anew at each doping and temperature.", "While one sign of carrier conducts, the coefficient depends on how the relaxation time changes with energy, and not on its length. The second set of values has scattering in proportion to the density of states, which in doped crystals missed measurements by more, nearly always falling short, and sometimes had the wrong sign.", "Doping only moves the Fermi level in the static crystal's bands, which is crude at 10²¹ per cm³. Phonon drag and polarons are left out, and whether the crystal can be so doped or so heated isn't calculated.", "The remaining notes are on the crystal's structure and ground state.", "The gap in r²SCAN is typically 20 to 30% too narrow, by our tests."], "caution": "Some of these results are doubtful; see the notes after them.", "values": {"net_doping_per_cm3": [1e+18, 1e+19, 1e+20, 1e+21], "seebeck_coefficient_microvolt_per_K": {"300 K": [696, 498, 301, 115], "600 K": [764, 565, 367, 172], "900 K": [807, 608, 410, 214]}, "seebeck_coefficient_with_scattering_by_density_of_states_microvolt_per_K": {"300 K": [650, 452, 256, 73], "600 K": [721, 523, 325, 130], "900 K": [768, 570, 371, 176]}, "seebeck_coefficient_by_axis_microvolt_per_K": {"best conducting": {"300 K": [690, 492, 294, 105], "600 K": [765, 566, 369, 180], "900 K": [811, 612, 414, 216]}, "second": {"300 K": [684, 486, 289, 135], "600 K": [777, 578, 380, 178], "900 K": [820, 622, 424, 231]}, "third": {"300 K": [720, 522, 325, 105], "600 K": [748, 549, 351, 154], "900 K": [784, 586, 387, 189]}}, "conductivity_over_relaxation_time_1e18_per_ohm_m_s": {"300 K": [0.005, 0.05, 0.49, 4.3], "600 K": [0.0034, 0.034, 0.33, 2.9], "900 K": [0.0023, 0.023, 0.23, 2.1]}, "conductivity_over_relaxation_time_by_axis_1e18_per_ohm_m_s": {"best conducting": {"300 K": [0.0059, 0.059, 0.58, 5.0], "600 K": [0.0038, 0.038, 0.38, 3.4], "900 K": [0.0027, 0.027, 0.27, 2.4]}, "second": {"300 K": [0.0049, 0.049, 0.48, 4.1], "600 K": [0.0033, 0.033, 0.33, 2.9], "900 K": [0.0024, 0.024, 0.24, 2.2]}, "third": {"300 K": [0.0041, 0.041, 0.41, 3.9], "600 K": [0.003, 0.03, 0.29, 2.4], "900 K": [0.0019, 0.019, 0.19, 1.6]}}, "fermi_level_below_the_valence_band_top_eV": {"300 K": [-0.15, -0.09, -0.03, 0.05], "600 K": [-0.36, -0.24, -0.12, 0.01], "900 K": [-0.59, -0.41, -0.23, -0.04]}, "conductivity_mass_in_electron_masses": {"300 K": [5.7, 5.7, 5.7, 6.5], "600 K": [8.4, 8.4, 8.5, 9.7], "900 K": [12, 12, 12, 13]}, "seebeck_mass_in_electron_masses": {"300 K": [4.8, 4.8, 4.8, 4.3], "600 K": [4.1, 4.0, 4.0, 3.7], "900 K": [3.8, 3.8, 3.8, 3.6]}, "highest_power_factor_over_relaxation_time_1e10_W_per_m_K2_s": {"300 K": 6.6, "600 K": 8.7, "900 K": 9.7}, "doping_at_that_power_factor_per_cm3": {"300 K": 5e+20, "600 K": 8e+20, "900 K": 1e+21}, "seebeck_coefficient_at_that_power_factor_microvolt_per_K": {"300 K": 172, "600 K": 191, "900 K": 214}, "gap_of_these_bands_eV": 5.48}, "structure": {"cell": {"a": 4.85, "b": 8.586, "c": 8.233, "beta": 90.25}, "sites": [["Ca", "2a", 0.1368, 0, 0.2501], ["Al", "2a", 0.1006, 0.6681, 0.4356], ["Al", "2a", 0.3988, 0.3711, 0.0708], ["Si", "2a", 0.0949, 0.6824, 0.0486], ["Si", "2a", 0.3894, 0.3587, 0.4494], ["O", "2a", 0.0023, 0.1725, 0.7655], ["O", "2a", 0.1728, 0.2106, 0.0681], ["O", "2a", 0.1895, 0.2054, 0.442], ["O", "2a", 0.2186, 0.5003, 0.5379], ["O", "2a", 0.2318, 0.5263, 0.9701], ["O", "2a", 0.3046, 0.8309, 0.0418], ["O", "2a", 0.339, 0.8228, 0.4405], ["O", "2a", 0.4758, 0.411, 0.2704]], "relaxed_in": "r²SCAN", "starting_structure": "a calculated one from the Open Quantum Materials Database"}, "ground_state": {"method": "r²SCAN", "program": "dft", "energy_above_hull_meV_per_atom": 4, "magnetic_order": "none"}, "notes_on_the_results": {"notes": ["The holes are so heavy that they may hop rather than move in bands, which the calculation assumes.", "The bands have a gap of 5.48 eV, against a gap of 5.48 eV without spin–orbit coupling.", "Within 0.3 eV of their top, the valence bands have maxima at Γ (one valley), at the zone-boundary point k = (0, 0.5, 0) (one valley, 0.09 eV lower), at the zone-boundary point k = (0, 0, 0.5) (one valley, in one spin–orbit branch, 0.13 eV lower), at a point near k = (0.01, 0, 0.35) (one valley, 0.24 eV lower) and further off at other points. Here k is in the reciprocal axes of the conventional cell. Valleys with a barrier of under 15 meV between them count as one. Where the coupling parts the spins, a valley that is named for a point may lie beside it. Where two bands cross, the interpolation can make the crossing look like a valley.", "The sums count the calculated bands' states within 1.2 eV of the band edges, with BoltzTraP2's limit on the Fermi function's argument (fd._FD_XMAX) set to 60. For the second set, our script finds the mean squared velocity at each energy in bins of 0.005 meV, on up to eight randomly shifted k-meshes.", "BoltzTraP2 interpolated the bands from 381 k-points that symmetry leaves distinct, and misses further points near the edges by about 1 meV. The crystal's lattice planes lie up to 8.6 Å apart, so each k-point near a band edge was put on a line of 16 across the zone, at right angles to those planes. As a check, the sums were repeated with lines of half as many, and with a Fourier series that is smoother from one line to the next, each time with other random shifts. That changes the given tables of Seebeck coefficients and conductivities by 4% or less, with a coefficient's size taken as at least 86 μV/K and at most 500.", "The highest power factor is sought among the dopings of 10¹⁷ to 10²¹ per cm³ that give the coefficient the carriers' own sign, and leave the Fermi level within 0.5 eV of the gap. At 900 K it is still rising at one of those limits."]}, "run_times": {"this_property": ["r²SCAN+SOC single point with band energies, 3 runs (26 atoms, 36 k-points): from 51 s (bands at 19 k-points) to 1.9 min (bands at 65 k-points) on 16 vCPUs (Intel Xeon), summing to 3.9 min.", "r²SCAN+SOC single point with band energies, 2 runs (26 atoms, 36 k-points): 5.9 min (bands at 139 k-points) and 11 min (bands at 138 k-points) on 16 vCPUs (Intel Xeon).", "BoltzTraP2, band interpolation and Boltzmann transport, 3 runs (26 atoms, 32 bands): from 36 s (381 irreducible k-points) to 39 s (237 irreducible k-points) on 4 vCPUs (AMD EPYC), summing to 1.9 min.", "BoltzTraP2, band interpolation and search for valleys (26 atoms, 32 bands, 110 irreducible k-points): 4 s on 4 vCPUs (AMD EPYC).", "Together these used 5.6 vCPU-hours."]}}